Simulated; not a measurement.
{"formula": "CaAu11Sn", "space_group": "C2/m", "property": "Bader charges", "method": {"name": "r²SCAN, with Bader's analysis of the density", "program": "our DFT code", "known_error": "In our tests on over 100 crystals, our DFT code's and VASP's mean charges of an element differed by 0.01 e in the median, and by about 0.3 e at most, in perchlorates, where our DFT code's match a calculation with all the electrons."}, "notes": ["Sites are numbered by element in the order of the structure's list, and are given only where an element's atoms differ by 0.05 e or more.", "A Bader charge is not an oxidation state: in a salt it's usually smaller, and in an alloy it also counts how the atoms share the space.", "Our own script averages the atoms' charges, and gives any maximum of the density on a bond between two like atoms of a non-metal or metalloid to those atoms.", "Electrons between the atoms, as in an electride, count as an atom's unless the density has a maximum there.", "The values leave out spin–orbit coupling."], "values": {"mean_charges_e": {"Ca": 1.54, "Au": -0.22, "Sn": 0.88}, "charges_of_unlike_sites_e": {"Au1": -0.26, "Au2": -0.13, "Au3": -0.26, "Au4": -0.21}, "mean_basin_volumes_Å3": {"Ca": 14.5, "Au": 20.3, "Sn": 16.6}}, "structure": {"cell": {"a": 5.599, "b": 12.907, "c": 7.503, "beta": 110.54}, "sites": [["Ca", "2a", 0, 0, 0], ["Au", "2c", 0, 0, 0.5], ["Au", "4e", 0.25, 0.25, 0], ["Au", "8j", 0.0984, 0.3927, 0.2124], ["Au", "8j", 0.157, 0.1763, 0.3394], ["Sn", "2d", 0, 0.5, 0.5]], "relaxed_in": "r²SCAN", "starting_structure": "a calculated one from the Alexandria database"}, "ground_state": {"method": "r²SCAN", "program": "our DFT code", "energy_above_hull_meV_per_atom": 53, "magnetic_order": "none"}, "run_times": {"this_property": ["Our DFT code, r²SCAN single point with Bader charges (13 atoms, 384 k-points): 18 s on 16 vCPUs (AMD EPYC)."]}}